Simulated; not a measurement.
{"material": "amorphous Ge₄₀Se₄₀Te₂₀", "family": "selector and phase-change alloys", "design": {"base": "Te", "second": "Ge", "second_percent": 40, "third": "Se", "third_percent": 40, "fourth": null, "fourth_percent": 0}, "nominal_atomic_percent": {"Ge": 40.0, "Se": 40.0, "Te": 20.0}, "method": "One cell of this glass, which learned potentials quenched from the melt and DFT then relaxed. One cell's values scatter about the glass's. The melts were cooled under a load, which was chosen to bring six trial glasses near their measured densities. So fast a quench leaves more disorder than a real glass has, and the composition may really crystallise or unmix. VASP then calculated the cells in r²SCAN+rVV10 at one k-point, without spin. A cell counts as relaxed if no force is over 0.15 eV/Å. A learned potential proposes how the ions follow a strain or a field, and directions in which it slides are pinned. That can leave one cell's modulus a fifth too high. The moduli are Voigt's averages, an upper bound. Neighbours are counted within 0.4 Å of the sum of their covalent radii but not across four-membered rings, and their means are over the atoms. The mean bond length averages each kind of bond's median. The formation energy is from the elements' crystals and molecules, whose runs had their own cutoff and k-meshes, with no correction. The electrons' responses are plain r²SCAN's. The spectrum is of independent electrons on a finer mesh, with the empty bands raised by HSE06's shift. Tauc's line is fitted where α is 100,000 to 400,000 per cm. The index is at 1550 nm, from that spectrum alone. The index leaves out the defects' absorption, below the Tauc gap or under 0.25 eV in r²SCAN. A nearly gapless cell's index can be a fifth from the others'.", "check_against_measurements": {"summary": "Against measurements on chalcogenide films and glasses, this method's mean error, and its root-mean-square error in a change, were: density 3% low and 4% (32 cases, and 1 with no value); Young's modulus 14% low and 20% (32 cases); index 7% high and 11% (18 cases); dielectric constant κ 4% high and 24% (8 cases, and 2 with no value); Tauc gap 22% low and 29% (27 cases). Over amorphous materials of all sorts, they were 1% high and 2% for 50 bond lengths, and 1% high and 13% for 53 coordination numbers. Between like materials the Tauc gap did no better than predicting no change. There were too few cases to judge dielectric constant κ. No formation energy or thermal conductivity was compared.", "properties": {"density": {"bar": "met", "least_change_taken_as_resolved": "10%"}, "Young's modulus": {"bar": "missed, with an error in a change of 20%, against a bar of 13% and 44% for predicting no change", "least_change_taken_as_resolved": "22%"}, "refractive index": {"bar": "missed, with an error in a change of 11%, against a bar of 3.5% and 22% for predicting no change", "least_change_taken_as_resolved": "13%"}, "mean bond length": {"bar": "missed, with an error in a change of 2.7% among films, against a bar of 2% and 22% for predicting no change", "least_change_taken_as_resolved": "4%"}, "mean coordination number": {"bar": "missed, with an error in a change of 13% (15% among films), against a bar of 10% and 69% for predicting no change", "least_change_taken_as_resolved": "17%"}}, "failed": {"Tauc gap, between like materials": "an error in a change of 29%, against a bar of 9% and 24% for predicting no change"}}, "atoms_in_the_cell": {"Ge": 40, "Se": 40, "Te": 20}, "density_g_per_cm3": 4.777, "youngs_modulus_gpa": 22.101, "mean_coordination": 2.8, "mean_bond_length_angstrom": 2.511, "formation_energy_ev_per_atom": -0.102, "static_dielectric_constant": 16.24, "refractive_index": 3.444, "tauc_gap_ev": 0.786, "bulk_modulus_gpa": 16.2, "shear_modulus_gpa": 8.683, "electronic_dielectric_constant": 9.823, "hse06_gap_between_levels_at_gamma_ev": 0.958, "failures": [], "structure_from_the_learned_potential": {"cubic_cell_side_angstrom": 14.359, "positions_angstrom": {"Ge": [[9.483, 3.538, 3.552], [2.889, 0.749, 0.806], [9.013, 2.805, 5.824], [1.642, 3.83, 7.982], [12.898, 3.274, 6.374], [0.331, 12.467, 2.485], [4.962, 12.374, 2.919], [10.338, 1.97, 12.999], [4.888, 4.845, 11.59], [12.102, 13.322, 12.426], [10.033, 9.777, 6.402], [9.207, 11.549, 10.29], [2.304, 0.863, 8.083], [1.659, 8.459, 12.157], [14.235, 13.718, 6.123], [7.379, 1.651, 11.152], [1.053, 11.499, 13.535], [12.073, 11.627, 4.158], [12.17, 8.999, 11.335], [3.979, 4.244, 0.893], [3.147, 11.89, 7.377], [9.822, 6.473, 5.295], [9.289, 5.339, 12.431], [1.875, 5.839, 3.107], [3.987, 6.078, 9.53], [9.663, 7.053, 9.256], [5.865, 14.141, 9.192], [8.732, 13.887, 3.022], [0.659, 9.798, 5.697], [13.835, 1.643, 13.61], [9.941, 8.978, 12.55], [3.939, 11.555, 0.689], [6.42, 10.354, 8.009], [13.43, 2.312, 10.416], [7.189, 10.854, 0.497], [4.836, 7.589, 1.411], [6.003, 1.868, 4.258], [3.84, 8.526, 6.489], [13.147, 5.731, 3.612], [3.624, 7.531, 13.544]], "Se": [[12.783, 13.79, 3.573], [2.079, 9.678, 7.944], [13.496, 10.278, 2.879], [1.083, 13.295, 8.558], [0.663, 5.636, 5.122], [6.843, 13.099, 1.323], [5.447, 7.209, 12.099], [1.982, 10.14, 0.887], [7.15, 14.043, 4.908], [10.111, 4.007, 14.145], [13.205, 11.885, 14.151], [6.816, 3.307, 6.186], [4.445, 2.227, 14.1], [0.045, 6.127, 1.622], [8.647, 5.731, 3.407], [8.554, 9.121, 10.625], [14.282, 0.09, 11.854], [5.275, 10.625, 5.975], [10.909, 1.844, 10.75], [3.056, 3.794, 3.016], [5.972, 5.473, 1.22], [8.139, 0.503, 9.207], [3.425, 5.192, 7.295], [3.323, 7.724, 3.262], [2.278, 2.454, 9.833], [8.311, 8.024, 6.186], [11.746, 0.953, 0.278], [1.39, 2.153, 6.263], [5.097, 1.008, 11.091], [1.743, 10.733, 11.396], [13.847, 3.671, 12.506], [2.479, 5.423, 13.821], [3.621, 0.123, 2.929], [8.644, 11.415, 7.764], [5.37, 10.571, 13.355], [13.752, 8.226, 12.978], [8.253, 0.819, 13.159], [11.03, 5.935, 11.015], [0.715, 1.567, 1.271], [2.879, 13.281, 13.543]], "Te": [[7.815, 2.244, 2.109], [5.726, 7.741, 8.399], [1.572, 6.847, 10.171], [7.501, 4.301, 10.673], [12.077, 8.193, 8.817], [4.6, 0.374, 7.002], [12.899, 11.391, 6.661], [12.054, 11.472, 10.348], [6.72, 9.138, 2.438], [12.031, 3.422, 2.984], [13.675, 4.757, 8.544], [12.2, 0.935, 7.561], [5.3, 11.717, 9.919], [9.565, 11.057, 3.983], [8.791, 7.274, 14.073], [9.613, 11.182, 13.912], [2.03, 11.923, 4.756], [11.93, 7.784, 4.634], [9.789, 0.317, 6.07], [10.418, 4.551, 7.148]]}}, "structure_relaxed_by_dft": {"cubic_cell_side_angstrom": 14.415, "positions_angstrom": {"Ge": [[9.874, 3.48, 3.471], [2.856, 0.725, 0.844], [9.052, 2.792, 5.663], [1.598, 3.803, 8.047], [12.814, 3.368, 6.469], [0.346, 12.449, 2.571], [5.055, 12.431, 2.919], [10.396, 2.01, 13.006], [4.871, 4.87, 11.759], [12.086, 13.379, 12.575], [9.85, 9.679, 6.233], [9.22, 11.643, 10.306], [2.224, 0.826, 8.104], [1.696, 8.485, 12.239], [14.134, 13.811, 6.166], [7.398, 1.664, 11.122], [1.065, 11.529, 13.634], [12.097, 11.65, 4.201], [12.366, 9.119, 11.453], [3.965, 4.272, 0.962], [2.995, 11.948, 7.543], [9.786, 6.454, 5.352], [9.276, 5.423, 12.383], [1.988, 5.986, 3.301], [4.016, 6.013, 9.644], [9.896, 7.373, 9.101], [5.868, 14.182, 9.155], [8.835, 13.916, 2.927], [0.475, 9.865, 5.8], [13.864, 1.644, 13.671], [10.1, 9.033, 12.585], [3.961, 11.602, 0.718], [6.321, 10.318, 8.032], [13.54, 2.268, 10.433], [7.2, 10.905, 0.438], [4.915, 7.616, 1.435], [6.152, 1.88, 3.832], [3.613, 8.534, 6.552], [13.293, 5.811, 3.872], [3.64, 7.606, 13.665]], "Se": [[12.822, 13.824, 3.611], [1.913, 9.741, 8.055], [13.584, 10.264, 3.018], [0.975, 13.33, 8.626], [0.806, 5.738, 5.341], [6.839, 13.168, 1.215], [5.409, 7.261, 12.105], [2.001, 10.166, 0.935], [7.148, 14.095, 4.739], [10.239, 4.111, 14.052], [13.319, 11.991, 14.324], [6.815, 3.325, 5.752], [4.465, 2.22, 14.267], [0.125, 6.432, 1.9], [9.182, 5.729, 3.202], [8.724, 9.183, 10.624], [14.293, 0.043, 11.956], [5.162, 10.533, 6.0], [10.989, 1.788, 10.77], [3.028, 3.855, 3.091], [5.998, 5.456, 1.236], [8.122, 0.587, 9.123], [3.505, 5.053, 7.424], [3.561, 7.785, 3.42], [2.261, 2.391, 9.884], [8.078, 8.023, 5.793], [11.762, 1.033, 0.319], [1.272, 2.143, 6.299], [5.14, 0.922, 11.129], [1.724, 10.774, 11.471], [13.935, 3.649, 12.518], [2.451, 5.51, 14.016], [3.486, 14.378, 2.96], [8.52, 11.299, 7.729], [5.335, 10.566, 13.412], [13.871, 8.271, 13.142], [8.285, 0.854, 13.133], [10.98, 6.043, 10.896], [0.689, 1.544, 1.294], [2.889, 13.319, 13.614]], "Te": [[8.213, 2.211, 1.958], [5.657, 7.675, 8.27], [1.61, 6.865, 10.241], [7.431, 4.322, 10.703], [12.431, 8.288, 8.977], [4.545, 0.392, 7.003], [12.745, 11.487, 6.758], [12.17, 11.587, 10.469], [6.886, 9.147, 2.366], [12.423, 3.462, 2.929], [13.701, 4.781, 8.655], [12.127, 0.934, 7.537], [5.478, 11.742, 10.043], [9.577, 11.072, 3.899], [8.827, 7.358, 14.06], [9.554, 11.335, 13.768], [2.005, 11.929, 4.913], [12.069, 7.71, 5.291], [9.716, 0.285, 5.999], [10.225, 4.516, 7.23]]}}, "run_times": ["melt and quench on a learned NEP in LAMMPS, and an anneal on PET-MAD-S 1.6, 6 runs (100 atoms): 822 to 1,285 s each on 4 vCPUs (AMD EPYC, Intel Xeon).", "r²SCAN+rVV10 relaxation in VASP, 6 runs (100 atoms): 515 to 1,317 s each on 16 vCPUs (AMD EPYC, Intel Xeon).", "r²SCAN response to a field in VASP, 4 runs (100 atoms): 1,186 to 3,446 s each on 16 vCPUs (AMD EPYC, Intel Xeon).", "r²SCAN+rVV10 force constants in VASP, 4 runs (100 atoms): 487 to 572 s each on 16 vCPUs (AMD EPYC, Intel Xeon).", "r²SCAN+rVV10 elastic constants in VASP, 6 runs (100 atoms): 648 to 1,603 s each on 16 vCPUs (AMD EPYC, Intel Xeon).", "HSE06 levels in VASP, 4 runs (100 atoms): 189 to 405 s each on 16 vCPUs (AMD EPYC, Intel Xeon).", "r²SCAN optical spectrum in VASP, 4 runs (100 atoms): 337 to 631 s each on 16 vCPUs (AMD EPYC, Intel Xeon)."]}